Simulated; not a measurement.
{"formula": "EuTiO3Cl", "space_group": "C2/m", "property": "Mössbauer parameters", "of": {"nucleus": "151Eu"}, "method": {"name": "r²SCAN", "program": "dft", "known_error": "In our tests its isomer shifts missed 26 measured ones by 1.3 mm/s on average, of a range of 14."}, "notes": ["The parameters are for atoms at rest. Velocities are for the γ ray of 21.54 keV. The coupling is eQVzz, for the ground level's tabulated quadrupole moment Q of +903 mb (Stone, IAEA, INDC(NDS)-0833, 2021).", "The isomer shift is against EuF₃, from the density at the nucleus by a straight line that is fitted to the measured shifts of 26 sites. It spreads the shifts of Eu(II) about half as widely again as they are measured. For Eu(III) it has held only in oxides and a fluoride. Beside Cl and Br, r²SCAN left that ion partly divalent, and its shift 4 mm/s too low. We haven't compared this nucleus's calculated couplings with measured ones.", "Spin–orbit coupling is left out, which can move the gradients at and beside Eu. In our tests it moved some heavy elements' by next to nothing, and Bi's in Bi₂Se₃ by over half.", "The gradients are those of the magnetic state, whose order, uneven filling of the orbitals or slight distortion can give a site a gradient or an asymmetry that the structure's symmetry forbids.", "The line was fitted to shifts from −13.6 to +0.8 mm/s, so one outside that range may be further off.", "The remaining notes are on the crystal's structure and ground state.", "r²SCAN puts Eu's filled 4f levels too high, which narrows the gap of a compound of divalent Eu or closes it, and its volume can be 5% too small. It also binds trivalent Eu too weakly, by about 0.6 eV for each Eu atom beyond its usual error, in our test against measurement.", "Beside the open 4f shell of trivalent Ce, Eu or Yb, the gap in r²SCAN usually opens at the 4f levels, and was 4 to 8 times too narrow in our tests on five oxides.", "r²SCAN can choose the wrong magnetic order, or give one to a crystal that really has none."], "caution": "The crystal's structure or ground state is in some doubt; see the notes after the results.", "structure": {"cell": {"a": 9.778, "b": 3.904, "c": 10.104, "beta": 106.62}, "sites": [["Eu", "4i", 0.2209, 0, 0.2043], ["Ti", "4i", 0.3803, 0, 0.5658], ["O", "4i", 0.168, 0, 0.4389], ["O", "4i", 0.3521, 0, 0.7411], ["O", "4i", 0.4233, 0, 0.3794], ["Cl", "4i", 0.112, 0, 0.9017]], "relaxed_in": "r²SCAN", "starting_structure": "a calculated one from the Materials Project"}, "values": {"sites": {"Eu": {"isomer_shift_mm_per_s": 1.0, "quadrupole_coupling_mm_per_s": null}}}, "ground_state": {"method": "r²SCAN", "program": "dft", "energy_above_hull_meV_per_atom": 0, "magnetic_order": "ferromagnetic", "kind_of_order_is_decided_in_this_method": false}, "notes_on_the_results": {"notes": ["At Eu the calculation gives a quadrupole coupling eQVzz of −18.11 mm/s, from Vzz = −14.4 along b and η = 0.88, with Vzz in 10²¹ V/m².", "No quadrupole coupling is given as a value, since the f shell isn't half full, and this calculation can't be relied on for which of its orbitals are filled.", "No hyperfine field is given, since in our tests at Eu and Gd its contact part was 3 to 8 times the whole measured field.", "The remaining notes are on the crystal's structure and ground state.", "Its Eu has a moment of about 6 μB, which marks it as trivalent, or nearly so. The real trivalent ion has no moment in its ground state, since its orbital moment, which is left out here, cancels its spin. r²SCAN also puts its one empty majority-spin 4f level at or just above the Fermi level, which closes any real gap or makes it far too narrow.", "The magnetic order is undecided, since the lowest states are too close to rank with confidence.", "The gap depends on the order: in r²SCAN and on the same k-points, another state, with opposed spins and no net moment, has a gap that is 0.06 eV wider."]}, "run_times": {"this_property": ["r²SCAN single point with electric field gradients (12 atoms, 320 k-points, spin-polarised): 48 s on 16 vCPUs (AMD EPYC)."]}}